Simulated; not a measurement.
{"formula": "SrRh2Zn", "space_group": "R-3m", "property": "relaxed structure and formation energy", "method": {"name": "r²SCAN", "program": "dft", "known_error": "On alloys and other crystals with few anions or none in our tests, it missed measured formation enthalpies by 0.05 eV per atom and volumes by 1.5% on average. Its competing phases and elements may have used any of our builds. Put on one zero, their energies agreed within 0.13 meV per atom in nine of ten, but about one magnetic run in fifty ended in another state."}, "notes": ["A learned potential took the relaxation's first steps, and DFT finished it. No distortion of lower symmetry was looked for, except any that an order of spins or orbitals brings, so the crystal may be unstable against one.", "In our tests the cohesive energies of 22 transition metals missed by 0.4 eV per atom on average, and a compound carries its elements' errors in proportion.", "The states at the Fermi level are averaged over about 0.1 eV.", "The formation energy is relative to fcc Sr (ferromagnetic in r²SCAN, unlike the real metal; the moments lower that metal by about 8 meV per Sr atom), fcc Rh and hcp Zn.", "Our list of phases has no other structure of this formula, so none was compared."], "structure": {"cell": {"a": 4.404, "c": 15.841}, "sites": [["Sr", "3a", 0, 0, 0], ["Rh", "6c", 0, 0, 0.1799], ["Zn", "3b", 0, 0, 0.5]], "relaxed_in": "r²SCAN", "before_relaxation": {"source": "a calculated one from the Alexandria database", "space_group": "R-3m", "cell": {"a": 4.454, "c": 15.901}, "sites": [["Sr", "3a", 0, 0, 0], ["Rh", "6c", 0, 0, 0.181], ["Zn", "3b", 0, 0, 0.5]]}}, "values": {"formation_energy_eV_per_atom": -0.343, "energy_above_hull_meV_per_atom": 47, "cohesive_energy_eV_per_atom": 3.88, "band_gap_eV": 0.0, "states_at_fermi_level_per_eV_per_atom": 0.64, "unenhanced_sommerfeld_coefficient_mJ_per_K2_per_mol_of_atoms": 1.52, "density_g_per_cm3": 6.72, "volume_Å3_per_atom": 22.17, "magnetic_order": "none", "dimensions_of_bonding": 3, "is_polar": false, "nearest_neighbours_Å": {"Rh–Zn": 2.55, "Sr–Rh": 2.85}, "neighbours": {"Sr": "8 Rh (2 at 2.85 and 6 at 3.52 Å, the nearest two 180° apart) and 6 Zn at 3.67 Å", "Rh": "3 Zn at 2.55 Å, 3 Rh at 2.58 Å and 4 Sr (1 at 2.85 and 3 at 3.52 Å)", "Zn": "6 Rh at 2.55 Å and 6 Sr at 3.67 Å [distorted icosahedron]"}, "lowest_mixture_of_other_formulas": [{"formula": "Sr3Rh7Zn2", "space_group": "R-3m", "share_of_atoms": 0.6, "formation_energy_eV_per_atom": -0.355, "structure_is_from": "Alexandria"}, {"formula": "Sr3Rh4Zn4", "space_group": "I-43m", "share_of_atoms": 0.367, "formation_energy_eV_per_atom": -0.441, "structure_is_from": "OQMD"}, {"formula": "RhZn", "space_group": "Pm-3m", "share_of_atoms": 0.033, "formation_energy_eV_per_atom": -0.436, "structure_is_from": "the Materials Project"}], "energy_above_that_mixture_meV_per_atom": 47}, "notes_on_the_results": {"notes": ["The hull is built from a list of measured and predicted phases of these elements, in the same method. Most of those were relaxed by a learned potential and then loosely by DFT, which in a few left the potential's cell as it was. Where a further search of such a phase's structure and magnetic order ended lower and lowers the hull, that result counts.", "No lower state came from starting with parallel or opposed spins."]}, "run_times": {"relaxation_and_ground_state": ["The learned potential PET-MAD, first guess at the structure, which DFT may not use (4 atoms): 10 s on 4 vCPUs (Intel Xeon).", "r²SCAN single point, 9 runs: from 6 s (4 atoms, 432 k-points, light settings) to 12 s (4 atoms, 432 k-points, spin-polarised, light settings) on 4 vCPUs (AMD EPYC), summing to 82 s.", "r²SCAN single point, 2 runs (8 atoms, 256 k-points, spin-polarised, light settings): 10 s each on 16 vCPUs (AMD EPYC).", "r²SCAN relaxation (4 atoms, 500 k-points, 6 steps): 15 s on 4 vCPUs (AMD EPYC).", "r²SCAN relaxation (4 atoms, 2,560 k-points, 4 steps): 12 s on 16 vCPUs (AMD EPYC).", "r²SCAN single point with band energies (4 atoms, 675 k-points, bands at 264 k-points): 16 s on 4 vCPUs (AMD EPYC).", "Together these used 17 vCPU-minutes."]}}